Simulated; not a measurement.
{"formula": "BaRhZn2", "space_group": "Cmcm", "property": "Bader charges", "method": {"name": "r²SCAN, with Bader's analysis of the density", "program": "our DFT code", "known_error": "In our tests on over 100 crystals, our DFT code's and VASP's mean charges of an element differed by 0.01 e in the median, and by about 0.3 e at most, in perchlorates, where our DFT code's match a calculation with all the electrons."}, "notes": ["A Bader charge is not an oxidation state: in a salt it's usually smaller, and in an alloy it also counts how the atoms share the space.", "Our own script averages the atoms' charges, and gives any maximum of the density on a bond between two like atoms of a non-metal or metalloid to those atoms.", "Electrons between the atoms, as in an electride, count as an atom's unless the density has a maximum there."], "structure": {"cell": {"a": 4.232, "b": 11.602, "c": 7.432}, "sites": [["Ba", "4c", 0, 0.0497, 0.25], ["Rh", "4c", 0, 0.7873, 0.25], ["Zn", "8f", 0, 0.3102, 0.0628]], "relaxed_in": "r²SCAN", "starting_structure": "a calculated one from the Alexandria database"}, "values": {"mean_charges_e": {"Ba": 1.16, "Rh": -1.04, "Zn": -0.06}, "mean_basin_volumes_Å3": {"Ba": 28.6, "Rh": 23.5, "Zn": 19.5}}, "ground_state": {"method": "r²SCAN", "program": "our DFT code", "energy_above_hull_meV_per_atom": 12, "magnetic_order": "none"}, "run_times": {"this_property": ["Our DFT code, r²SCAN single point with Bader charges (8 atoms, 540 k-points): 62 s on 4 vCPUs (Intel Xeon)."]}}